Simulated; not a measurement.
{"formula": "Cr2VS4", "space_group": "Cm", "property": "electric field gradients and quadrupole couplings", "method": {"name": "r²SCAN", "program": "dft", "known_error": "In our tests on 74 crystals, none a known magnet or with a U, 83 quadrupole couplings lay typically 10% from the measured ones, but small ones can be far off, and in four salts with nearly degenerate d orbitals Fe's Mössbauer splittings were mostly 1.6 to 3 times too large."}, "notes": ["The gradients are for atoms at rest. Vzz is the tensor's principal value of largest size. A coupling is the size of eQVzz/h, for the isotope's tabulated quadrupole moment Q (Stone, IAEA, INDC(NDS)-0833, 2021). A site's number counts its element's sites in the structure's order.", "The gradients are those of the magnetic state, whose order, uneven filling of the orbitals or slight distortion can give a site a gradient or an asymmetry that the structure's symmetry forbids. Where it makes a site's atoms differ, the largest is given. An NQR line leaves out the hyperfine field of that order, which would split it.", "The remaining notes are on the crystal's structure and ground state.", "r²SCAN can choose the wrong magnetic order, or give one to a crystal that really has none."], "caution": "Some of these results are doubtful; see the notes after them.", "values": {"sites": {"Cr1": {"Vzz_1e21_V_per_m2": 1.33, "asymmetry": 0.67, "isotope": "53Cr", "quadrupole_coupling_size_MHz": 4.81, "highest_NQR_line_MHz": 2.58}, "Cr2": {"Vzz_1e21_V_per_m2": -1.83, "asymmetry": 1.0, "isotope": "53Cr", "quadrupole_coupling_size_MHz": 6.63, "highest_NQR_line_MHz": 3.82}, "V": {"Vzz_1e21_V_per_m2": 1.14, "asymmetry": 0.95, "Vzz_axis": "at 51° to its shortest bond (to S)", "isotope": "51V", "quadrupole_coupling_size_MHz": 1.43, "highest_NQR_line_MHz": 0.277}, "S1": {"Vzz_1e21_V_per_m2": -4.4, "asymmetry": 0.3, "isotope": "33S", "quadrupole_coupling_size_MHz": 7.38, "highest_NQR_line_MHz": 3.74}, "S2": {"Vzz_1e21_V_per_m2": -4.77, "asymmetry": 0.49, "isotope": "33S", "quadrupole_coupling_size_MHz": 8.01, "highest_NQR_line_MHz": 4.16}, "S3": {"Vzz_1e21_V_per_m2": -3.32, "asymmetry": 0.49, "isotope": "33S", "quadrupole_coupling_size_MHz": 5.57, "highest_NQR_line_MHz": 2.89}, "S4": {"Vzz_1e21_V_per_m2": -4.58, "asymmetry": 0.08, "isotope": "33S", "quadrupole_coupling_size_MHz": 7.68, "highest_NQR_line_MHz": 3.85}}}, "structure": {"cell": {"a": 12.637, "b": 3.417, "c": 6.069, "beta": 117.85}, "sites": [["Cr", "2a", 0, 0, 0], ["Cr", "2a", 0.2648, 0, 0.2825], ["V", "2a", 0.5204, 0, 0.5614], ["S", "2a", 0.1377, 0, 0.8425], ["S", "2a", 0.3807, 0, 0.7339], ["S", "2a", 0.6302, 0, 0.3092], ["S", "2a", 0.8897, 0, 0.2449]], "relaxed_in": "r²SCAN", "starting_structure": "a calculated one from the Materials Project"}, "ground_state": {"method": "r²SCAN", "program": "dft", "energy_above_hull_meV_per_atom": 45, "magnetic_order": "antiferromagnetic"}, "notes_on_the_results": {"notes": ["By Löwdin's projections, V's d orbitals hold 3.81 electrons, and dxy + dx²−y² − (dxz + dyz)/2 − dz² is +0.05, with z along the axis of Vzz. These counts move charge from anions to cations, so they compare only between sites with like neighbours, and to about 0.03 electron. A positive imbalance makes Vzz more positive, but uneven p orbitals, which aren't counted, often outweigh it.", "Where the asymmetry is near 1, Vzz's sign and axis say little.", "The remaining notes are on the crystal's structure and ground state.", "The crystal lies 45 meV per atom above another structure of this formula, one from the Materials Project in space group C2/m.", "In its magnetic order, a distortion strains the crystal by up to 0.4% and shifts atoms by up to 0.07 Å, which is averaged out in the structure that is given.", "Without a U, the gap in r²SCAN of a compound with moments on an open d shell can be several times too narrow."]}, "run_times": {"this_property": ["r²SCAN single point with electric field gradients (14 atoms, 200 k-points, spin-polarised): 36 s on 16 vCPUs (AMD EPYC).", "r²SCAN single point (14 atoms, 200 k-points, spin-polarised): 46 s on 16 vCPUs (AMD EPYC).", "Together these used 22 vCPU-minutes."]}}